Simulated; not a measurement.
{"formula": "BaSr4Cu2N4", "space_group": "P4/ncc", "property": "spin–orbit splittings at the band edges", "method": {"name": "r²SCAN with spin–orbit coupling", "program": "dft", "known_error": "In our tests on 11 semiconductors with no atom heavier than tellurium, r²SCAN's split-off energies were typically 5% under the measured ones (in Carrier and Wei, arXiv:cond-mat/0403409), while its gaps are usually too narrow, and its spin splittings have had only one test against measurement (Sakano et al., arXiv:1205.3005)."}, "notes": ["The bands, and so the gap, were made self-consistent with spin–orbit coupling, with no atom moved.", "The crystal has an inversion, which with time reversal keeps every level twofold, so no band's spins are split.", "Coordinates of k are in the reciprocal axes of the conventional cell."], "caution": "The crystal's structure or ground state is in some doubt; see the notes after the results.", "values": {"r²SCAN_gap_without_the_coupling_eV": 0.07, "r²SCAN_gap_with_the_coupling_eV": 0.07, "valence_top_at": "near k = (0.42, 0, 0)", "conduction_bottom_at": "Γ", "valence_spin_splitting_meV": 0, "valence_spin_splitting_coefficient_α_eV_Å": 0, "conduction_spin_splitting_meV": 0, "conduction_spin_splitting_coefficient_α_eV_Å": 0}, "structure": {"origin_choice": 2, "cell": {"a": 8.734, "c": 12.632}, "sites": [["Ba", "4c", 0.25, 0.25, 0.1549], ["Sr", "16g", 0.0798, 0.6318, 0.0931], ["Cu", "8f", 0.0939, 0.9061, 0.25], ["N", "16g", 0.059, 0.6342, 0.8916]], "relaxed_in": "r²SCAN", "starting_structure": "a guess, made by putting other elements into another crystal's structure, and relaxing or resizing it with learned potentials"}, "ground_state": {"method": "r²SCAN", "program": "dft", "energy_above_hull_meV_per_atom": 7, "magnetic_order": "none"}, "notes_on_the_results": {"notes": ["Without the coupling, neither edge is a threefold level that lies clear of the other bands, so no split-off energy is given.", "The remaining notes are on the crystal's structure and ground state.", "In r²SCAN, a gap as narrow as this crystal's is often half the real one, or less."]}, "run_times": {"this_property": ["r²SCAN+SOC single point with band energies (44 atoms, 36 k-points, with a search for the band edges over many further k-points): 83 s on 16 vCPUs (AMD EPYC)."]}}